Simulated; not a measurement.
{"material": "amorphous GeO₂ on GaN", "family": "amorphous insulators on GaN and silicon carbide", "design": {"channel": "GaN", "host": "Ge", "guest": null, "share": 0.3, "nitrogen": 0}, "what": "one cell of amorphous GeO₂", "formula": "Ge38O76", "method": "Quenched from the melt with the learned potential PET-MAD, which also gave the vibrations, and relaxed with its cell in r²SCAN (our DFT code). The gap with vibrations is from one snapshot, so its difference from the gap at rest is noisy. A gap is at Γ. It passes over one filled level for every 20 anions, and up to as many empty ones that are spread over fewer than ten atoms. The optical permittivity is from r²SCAN in VASP.", "check_against_measurements": {"summary": "Barriers for holes were compared with 18 photoemission values from three groups, mostly of simple oxides on GaN. A change of insulator within one group's values was 0.63 eV off, against 1.03 eV for predicting no change, but among the metal oxides alone it was hardly better than predicting no change. Barriers for electrons failed the same check (1.6 eV off, no better than no change), and oxynitrides, the interface's own dipole and the other properties are unchecked.", "properties": {"barrier for holes": {"bar": "missed, with an error in a change of 0.63 eV, where 0.5 was allowed and predicting no change gives 1.03", "least_change_taken_as_resolved": "0.65 eV"}}, "failed": {"barrier for electrons": "an error in a change of 1.63 eV, against a bar of 0.50 and 1.60 for predicting no change"}}, "known_limit": "Against 12 measured cases on GaN and SiC, ten of this method's conduction edges were within about 0.8 eV, as often high as low. MgO's was about 3 eV too low, and that of an oxide of Al and Ti 1.5 eV too high. So a change in the barrier for electrons between insulators was no better than predicting none.", "caveats": ["By our own rule, a cell is partly crystallised if its cations' strongest Bragg peak is over half a perfect crystal's. Glassy ones have 0.15 to 0.4 of it, and some lie between.", "The hybrid's gaps of these glasses can miss those of real films by about 2 eV either way. Silica's is 9.9 eV against a measured 8.9 (Afanas'ev and Stesmans, 2000), and MgO's barriers on GaN are 2.3 eV for holes and 0.1 for electrons, against a measured 1.2 and 2.8 (Supardan and colleagues, 2019)."], "quench_ps": 13.8, "partly_crystallised": false, "density_g_cm3": 3.494, "optical_permittivity_zz": 2.501, "gap_ev": {"r2scan": 3.281, "hse06": 4.469, "dielectric_dependent_pbe0": 6.819, "dielectric_dependent_pbe0_with_vibrations": 6.588}, "cations": {"Ge": {"anions_around": 4.053, "median_bond_angstrom": 1.749}}, "largest_force_left_ev_angstrom": 0.048, "structure_from_learned_potential": {"lattice_angstrom": [[12.545, 0.0, 0.0], [0.0, 12.545, 0.0], [0.0, 0.0, 12.545]], "sites_fractional": [["O", 0.2259, 0.5669, 0.4147], ["O", 0.2434, 0.3472, 0.4035], ["O", 0.0956, 0.7039, 0.1807], ["O", 0.7873, 0.3995, 0.464], ["Ge", 0.1357, 0.8678, 0.7569], ["Ge", 0.7699, 0.0614, 0.1467], ["Ge", 0.1972, 0.6775, 0.9218], ["Ge", 0.0541, 0.5126, 0.6391], ["O", 0.2289, 0.184, 0.1666], ["O", 0.5294, 0.8472, 0.3471], ["O", 0.9847, 0.0493, 0.9724], ["Ge", 0.3746, 0.9385, 0.1449], ["O", 0.2124, 0.7841, 0.4687], ["O", 0.0558, 0.1521, 0.7865], ["O", 0.1748, 0.7383, 0.8003], ["Ge", 0.7369, 0.7359, 0.5018], ["Ge", 0.9948, 0.7063, 0.0851], ["O", 0.6292, 0.9942, 0.7492], ["O", 0.0128, 0.2227, 0.1452], ["Ge", 0.6239, 0.4712, 0.9276], ["O", 0.0912, 0.1479, 0.3395], ["Ge", 0.7912, 0.4829, 0.5748], ["O", 0.9226, 0.4811, 0.6184], ["Ge", 0.7264, 0.0781, 0.6986], ["O", 0.1034, 0.0045, 0.1516], ["O", 0.89, 0.6195, 0.1089], ["Ge", 0.6185, 0.1391, 0.3365], ["O", 0.4085, 0.8942, 0.536], ["O", 0.6726, 0.8181, 0.1644], ["O", 0.8407, 0.0772, 0.7813], ["O", 0.6702, 0.3502, 0.8803], ["O", 0.866, 0.5325, 0.9039], ["O", 0.4323, 0.6684, 0.8753], ["Ge", 0.1173, 0.0881, 0.4616], ["O", 0.2618, 0.5546, 0.9379], ["O", 0.7024, 0.0501, 0.2708], ["O", 0.6812, 0.2101, 0.6985], ["O", 0.794, 0.8475, 0.788], ["O", 0.2394, 0.7617, 0.0227], ["Ge", 0.1046, 0.1362, 0.2034], ["Ge", 0.8881, 0.282, 0.1495], ["Ge", 0.8884, 0.8007, 0.6982], ["O", 0.7506, 0.9656, 0.0491], ["O", 0.9223, 0.6746, 0.7467], ["O", 0.0139, 0.3609, 0.4247], ["O", 0.2265, 0.0043, 0.4567], ["O", 0.9979, 0.0267, 0.5023], ["O", 0.8702, 0.3004, 0.8034], ["Ge", 0.2694, 0.8952, 0.5309], ["O", 0.4489, 0.5719, 0.0855], ["Ge", 0.5065, 0.8135, 0.4806], ["Ge", 0.4289, 0.5913, 0.2203], ["O", 0.0821, 0.6351, 0.5777], ["O", 0.1964, 0.1647, 0.9446], ["O", 0.5969, 0.1472, 0.4639], ["O", 0.48, 0.8594, 0.1048], ["O", 0.5497, 0.6414, 0.2641], ["Ge", 0.2072, 0.6551, 0.5198], ["Ge", 0.2862, 0.1387, 0.0475], ["O", 0.416, 0.0473, 0.2238], ["Ge", 0.0987, 0.078, 0.8959], ["Ge", 0.492, 0.1352, 0.1421], ["O", 0.0063, 0.8752, 0.706], ["Ge", 0.8855, 0.1081, 0.5231], ["O", 0.4061, 0.4659, 0.5137], ["O", 0.0697, 0.5186, 0.7802], ["O", 0.8507, 0.7904, 0.5643], ["Ge", 0.3201, 0.4632, 0.4028], ["O", 0.7314, 0.7341, 0.3621], ["O", 0.6315, 0.8187, 0.543], ["O", 0.4101, 0.2049, 0.0521], ["Ge", 0.9721, 0.5931, 0.8439], ["Ge", 0.2292, 0.7482, 0.1634], ["O", 0.2742, 0.8684, 0.2137], ["O", 0.9209, 0.209, 0.6144], ["Ge", 0.9823, 0.9708, 0.0884], ["O", 0.305, 0.6547, 0.2284], ["O", 0.5573, 0.2159, 0.2357], ["O", 0.314, 0.0022, 0.0351], ["O", 0.1446, 0.4164, 0.5973], ["Ge", 0.5431, 0.6537, 0.7902], ["Ge", 0.8827, 0.3219, 0.3995], ["Ge", 0.1336, 0.3285, 0.4885], ["Ge", 0.6195, 0.7629, 0.278], ["Ge", 0.6572, 0.8707, 0.8083], ["Ge", 0.6149, 0.9085, 0.0659], ["O", 0.6976, 0.4956, 0.0469], ["O", 0.5096, 0.5687, 0.6849], ["O", 0.144, 0.2001, 0.5409], ["O", 0.7172, 0.4307, 0.6797], ["Ge", 0.9266, 0.1834, 0.7525], ["O", 0.468, 0.6783, 0.4804], ["O", 0.8556, 0.1845, 0.4101], ["Ge", 0.8362, 0.5076, 0.0386], ["O", 0.6101, 0.8524, 0.9361], ["O", 0.8992, 0.0195, 0.1875], ["O", 0.4839, 0.4514, 0.9205], ["O", 0.0525, 0.6508, 0.9563], ["O", 0.1524, 0.9531, 0.8642], ["Ge", 0.7368, 0.3211, 0.7624], ["O", 0.5816, 0.7749, 0.7393], ["O", 0.9032, 0.3898, 0.0621], ["O", 0.7781, 0.0356, 0.5738], ["O", 0.8535, 0.3478, 0.2668], ["Ge", 0.4026, 0.559, 0.9573], ["O", 0.9665, 0.8363, 0.05], ["O", 0.7297, 0.6045, 0.5498], ["Ge", 0.4261, 0.5874, 0.5779], ["O", 0.3019, 0.6373, 0.6215], ["O", 0.3987, 0.473, 0.2886], ["O", 0.582, 0.0534, 0.0751], ["O", 0.6472, 0.5899, 0.8567], ["O", 0.7855, 0.1966, 0.1093], ["O", 0.2267, 0.9095, 0.6622]]}, "structure_after_r2scan": {"lattice_angstrom": [[12.007, -0.433, -0.302], [-0.433, 12.457, -0.005], [-0.302, -0.005, 12.657]], "sites_fractional": [["O", 0.1897, 0.5663, 0.3948], ["O", 0.2134, 0.3477, 0.3976], ["O", 0.0986, 0.7233, 0.1773], ["O", 0.7599, 0.3963, 0.4461], ["Ge", 0.1613, 0.8914, 0.7553], ["Ge", 0.7487, 0.0816, 0.1229], ["Ge", 0.2032, 0.6945, 0.9252], ["Ge", 0.0414, 0.5114, 0.6354], ["O", 0.247, 0.1776, 0.2063], ["O", 0.5486, 0.8432, 0.3185], ["O", 0.0086, 0.0455, 0.9543], ["Ge", 0.4059, 0.957, 0.1489], ["O", 0.1922, 0.7887, 0.4525], ["O", 0.0683, 0.1956, 0.8069], ["O", 0.192, 0.7645, 0.8088], ["Ge", 0.7376, 0.7296, 0.5068], ["Ge", 0.9948, 0.7194, 0.0769], ["O", 0.624, 0.9733, 0.789], ["O", 0.0392, 0.2441, 0.1557], ["Ge", 0.6117, 0.4499, 0.9225], ["O", 0.0578, 0.1357, 0.3413], ["Ge", 0.7663, 0.4712, 0.5648], ["O", 0.9012, 0.4723, 0.6215], ["Ge", 0.721, 0.0625, 0.7326], ["O", 0.1036, 0.0109, 0.1528], ["O", 0.8797, 0.6327, 0.0966], ["Ge", 0.6499, 0.0899, 0.3595], ["O", 0.4106, 0.9108, 0.506], ["O", 0.6843, 0.7738, 0.1585], ["O", 0.8434, 0.0916, 0.8121], ["O", 0.6421, 0.3298, 0.8667], ["O", 0.874, 0.5062, 0.9098], ["O", 0.4381, 0.6532, 0.8544], ["Ge", 0.0983, 0.083, 0.4631], ["O", 0.2529, 0.5667, 0.9369], ["O", 0.7187, 0.0378, 0.2571], ["O", 0.6649, 0.1852, 0.7034], ["O", 0.8111, 0.8635, 0.7908], ["O", 0.2529, 0.7778, 0.0284], ["Ge", 0.1065, 0.138, 0.2152], ["Ge", 0.9025, 0.2816, 0.148], ["Ge", 0.8974, 0.802, 0.706], ["O", 0.7072, 0.9738, 0.0333], ["O", 0.9025, 0.6745, 0.7638], ["O", 0.9801, 0.3346, 0.4351], ["O", 0.2093, 0.0057, 0.4512], ["O", 0.9713, 0.0212, 0.505], ["O", 0.8607, 0.3149, 0.7964], ["Ge", 0.2686, 0.8978, 0.5158], ["O", 0.4436, 0.6042, 0.0776], ["Ge", 0.5325, 0.8623, 0.4569], ["Ge", 0.4187, 0.5884, 0.2111], ["O", 0.0664, 0.632, 0.568], ["O", 0.2179, 0.1919, 0.9759], ["O", 0.5932, 0.0097, 0.453], ["O", 0.4873, 0.8669, 0.0884], ["O", 0.5506, 0.6144, 0.2708], ["Ge", 0.1891, 0.6575, 0.4997], ["Ge", 0.3082, 0.1643, 0.0844], ["O", 0.4685, 0.0511, 0.2389], ["Ge", 0.1264, 0.1051, 0.8977], ["Ge", 0.5288, 0.1767, 0.1902], ["O", 0.0205, 0.8845, 0.7149], ["Ge", 0.864, 0.0949, 0.5476], ["O", 0.4009, 0.4924, 0.4702], ["O", 0.0678, 0.5278, 0.7742], ["O", 0.864, 0.7771, 0.573], ["Ge", 0.2893, 0.4702, 0.3783], ["O", 0.7446, 0.722, 0.3686], ["O", 0.6518, 0.8304, 0.5365], ["O", 0.4295, 0.2483, 0.1179], ["Ge", 0.9687, 0.5876, 0.8449], ["Ge", 0.2414, 0.7666, 0.1673], ["O", 0.2954, 0.8905, 0.2147], ["O", 0.9179, 0.2034, 0.6262], ["Ge", 0.9815, 0.9807, 0.0731], ["O", 0.3183, 0.678, 0.2385], ["O", 0.5932, 0.2119, 0.3168], ["O", 0.3455, 0.0358, 0.0498], ["O", 0.1302, 0.4152, 0.5973], ["Ge", 0.5459, 0.63, 0.7696], ["Ge", 0.842, 0.2995, 0.3985], ["Ge", 0.1138, 0.3225, 0.4926], ["Ge", 0.6292, 0.7394, 0.2806], ["Ge", 0.6697, 0.8456, 0.8185], ["Ge", 0.6285, 0.857, 0.0614], ["O", 0.6936, 0.4743, 0.0413], ["O", 0.4975, 0.561, 0.6566], ["O", 0.1364, 0.1955, 0.5433], ["O", 0.6856, 0.4034, 0.6576], ["Ge", 0.9289, 0.1998, 0.7671], ["O", 0.4811, 0.7124, 0.4655], ["O", 0.788, 0.1641, 0.442], ["Ge", 0.8376, 0.5046, 0.0426], ["O", 0.6357, 0.7899, 0.9398], ["O", 0.8859, 0.0268, 0.1537], ["O", 0.4656, 0.4414, 0.9359], ["O", 0.0536, 0.6607, 0.9542], ["O", 0.1946, 0.0023, 0.8378], ["Ge", 0.7173, 0.3103, 0.755], ["O", 0.6065, 0.7518, 0.7286], ["O", 0.9193, 0.4166, 0.1099], ["O", 0.7708, 0.012, 0.6142], ["O", 0.8265, 0.2837, 0.2638], ["Ge", 0.3998, 0.561, 0.9519], ["O", 0.9597, 0.8438, 0.0348], ["O", 0.7107, 0.5952, 0.5488], ["Ge", 0.4285, 0.6114, 0.5446], ["O", 0.2996, 0.6467, 0.5927], ["O", 0.3492, 0.4686, 0.2539], ["O", 0.6205, 0.1491, 0.0969], ["O", 0.6453, 0.5585, 0.8394], ["O", 0.8205, 0.199, 0.0629], ["O", 0.247, 0.9077, 0.6507]]}, "run_times": ["r²SCAN and HSE06 on the channel's crystal in our DFT code (4 atoms): 11 s on 16 vCPUs (Intel Xeon).", "melt, quench and vibrations of the glass with PET-MAD, 6 runs (114 atoms): 2,234 to 2,953 s each on 4 vCPUs (AMD EPYC).", "r²SCAN relaxation of the glass in our DFT code, 6 runs (114 atoms): 148 to 634 s each on 16 vCPUs (AMD EPYC, Intel Xeon).", "levels of the glass in our DFT code, once with HSE06 and twice with dielectric-dependent PBE0, 6 runs (114 atoms): 408 to 4,064 s each on 16 vCPUs (AMD EPYC, Intel Xeon).", "melt and quench of the insulator on the channel with PET-MAD, 10 runs (297 atoms): 1,083 to 3,598 s each on 16 vCPUs (AMD EPYC).", "r²SCAN relaxation of the stack in our DFT code, 10 runs (387 atoms): 411 to 898 s each on 16 vCPUs (AMD EPYC, Intel Xeon)."]}